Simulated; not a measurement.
{"formula": "NaTl2Sc3F12", "space_group": "R-3m", "property": "electric field gradients and quadrupole couplings", "method": {"name": "r²SCAN", "program": "dft", "known_error": "In our tests on 74 crystals, 83 quadrupole couplings of various elements lay typically 10% from the measured ones, and within 25% four times in five, though small ones can be far off."}, "notes": ["The gradients are for atoms at rest. Vzz is the tensor's principal value of largest size. A coupling is the size of eQVzz/h, for the isotope's tabulated quadrupole moment Q (Stone, IAEA, INDC(NDS)-0833, 2021). A site's number counts its element's sites in the structure's order.", "Spin–orbit coupling is left out, which can move the gradients at and beside Tl. In our tests it moved some heavy elements' by next to nothing, and Bi's in Bi₂Se₃ by over half.", "We haven't compared a gradient at Tl with measurement, so the known error doesn't cover it.", "The remaining notes are on the crystal's structure and ground state.", "The gap of a halide in r²SCAN is typically 25 to 35% too narrow, by our tests.", "With spin–orbit coupling a gap in r²SCAN is usually too narrow, so it needn't be nearer the real one than the gap without."], "values": {"sites": {"Na": {"Vzz_1e21_V_per_m2": 1.31, "asymmetry": 0.0, "Vzz_axis": "along c", "isotope": "23Na", "quadrupole_coupling_size_MHz": 3.3, "highest_NQR_line_MHz": 1.65}, "Tl": {"Vzz_1e21_V_per_m2": -0.65, "asymmetry": 0.0}, "Sc": {"Vzz_1e21_V_per_m2": -3.24, "asymmetry": 0.11, "isotope": "45Sc", "quadrupole_coupling_size_MHz": 17.2, "highest_NQR_line_MHz": 3.68}, "F1": {"Vzz_1e21_V_per_m2": 4.24, "asymmetry": 0.45}, "F2": {"Vzz_1e21_V_per_m2": -2.52, "asymmetry": 0.75}}}, "structure": {"cell": {"a": 7.785, "c": 17.9}, "sites": [["Na", "3a", 0, 0, 0], ["Tl", "6c", 0, 0, 0.3584], ["Sc", "9d", 0.5, 0, 0.5], ["F", "18h", 0.123, 0.877, 0.165], ["F", "18h", 0.1651, 0.8349, 0.7227]], "relaxed_in": "r²SCAN", "starting_structure": "a calculated one from the Alexandria database"}, "ground_state": {"method": "r²SCAN", "program": "dft", "energy_above_hull_meV_per_atom": 47, "magnetic_order": "none"}, "run_times": {"this_property": ["r²SCAN single point with electric field gradients (18 atoms, 5×5×5 k-mesh): 15 s on 4 vCPUs (Intel Xeon)."]}}